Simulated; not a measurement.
{"formula": "BaSnO3", "space_group": "Pm-3m", "property": "relaxed structure and ground state", "method": {"name": "revPBE+D3", "program": "dft", "in_general": "The crystal is relaxed with density functional theory in a plane-wave PAW code, using revPBE+D3, with spin. That is revPBE, a GGA functional, with the D3(BJ) correction for dispersion forces. DFT starts from a learned potential's guess (PET-MAD or PET-OMat) where that lies near the starting structure, and from the starting structure too where the guess goes far. A few collinear magnetic orders are tried wherever a moment survives, and the relaxation keeps the starting symmetry unless such an order lowers it. All this is at 0 K, for perfectly ordered crystals, without zero-point energy, spin–orbit coupling or a Hubbard U."}, "structure": {"cell": {"a": 4.153}, "sites": [["Ba", "1a", 0, 0, 0], ["Sn", "1b", 0.5, 0.5, 0.5], ["O", "3c", 0, 0.5, 0.5]], "relaxed_in": "revPBE+D3", "starting_structure": "a measured one from the Crystallography Open Database", "before_relaxation": {"space_group": "Pm-3m", "cell": {"a": 4.108}, "sites": [["Ba", "1a", 0, 0, 0], ["Sn", "1b", 0.5, 0.5, 0.5], ["O", "3c", 0, 0.5, 0.5]]}}, "values": {"volume_Å3_per_atom": 14.33, "density_g_per_cm3": 7.05, "formation_energy_eV_per_atom": -2.228, "band_gap_eV": 0.73, "least_direct_gap_eV": 1.22, "magnetic_order": "none"}, "measured": ["Measured at an unlisted temperature: a = 4.108 Å (Megaw, Proceedings of the Physical Society, London 58, 133, 1946; COD 1538370). Cells that old were often given in kX units, and so may be 0.2% too short. The relaxed volume is 3.3% larger."], "notes_on_the_results": {"notes": ["Relaxed BaSnO₃: space group Pm-3m, 5 atoms in the primitive cell, 14.33 Å³ per atom, 7.05 g/cm³", "Neighbours: Ba has 12 O at 2.94 Å [BaO₁₂ cuboctahedron]. Sn has 6 O at 2.08 Å [SnO₆ octahedron]. O has 2 Sn at 2.08 Å (180° apart) and 4 Ba at 2.94 Å. The shortest Ba–Sn distance is 3.60 Å.", "Formation energy: −2.228 eV per atom, from bcc Ba (space group Im-3m), white Sn (space group I4_1/amd; revPBE+D3 puts this form 96 meV per atom lower than grey Sn) and O₂ molecules.", "Magnetism: no moments survive from a start with parallel spins.", "Band gap (revPBE+D3): 0.73 eV, indirect, from R to Γ. The least direct gap is 1.22 eV, at Γ."]}, "run_times": {"this_calculation": ["revPBE+D3 single point, 2 runs (5 atoms): 2 s (9×9×9 k-mesh) and 5 s (128 k-points, spin-polarised) on 4 vCPUs (Intel Xeon).", "revPBE+D3 relaxation (5 atoms, 256 k-points, 4 steps): 8 s on 4 vCPUs (Intel Xeon).", "revPBE+D3 single point with band energies, 2 runs (5 atoms, 500 k-points): 4 s (bands at 79 k-points) and 5 s (bands at 4 k-points) on 4 vCPUs (Intel Xeon).", "s-dftd3, D3 dispersion energies at several volumes (5 atoms): 1 s on 4 vCPUs (AMD EPYC).", "Together these used 1.7 vCPU-minutes."]}}